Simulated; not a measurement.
{"material": "Fm-3m HfO₂(110), distorted by relaxation, on P6₃/mmc Ti(0001)", "what": "A dielectric film's permittivity, and the inverse capacitance of its ideal interface, calculated in r²SCAN+rVV10", "check_against_measurements": "The interface capacitance from this method failed its check against measurements, so it is only an ideal, abrupt interface's and shouldn't be taken for a real device's. On six measured capacitors it did worse than guessing, being about 60 m²/F too low for two of amorphous Al₂O₃, for which sapphire stood in, and from 7 too low to 9 too high for the others. The permittivities were far better than guessing, but also missed the bars that were set beforehand: the static one through a few crystals with soft modes, and the electronic one narrowly.", "cell": {"method": "Both lattices are from r²SCAN+rVV10 in VASP, and the electrode is strained to fit the film. This is the pair's smallest fit, whose faces needn't be those that would grow. The learned potential PET-MAD, with D3's dispersion, relaxed 32 placings and chose the endings and how the two lie. r²SCAN+rVV10 in our DFT code then relaxed the stack to 0.01 eV/Å, within any symmetry that it nearly had, and with the electrode's last 3 Å held where that potential left it. The DFT runs have no spin. It wasn't searched for unstable modes, and nothing tests whether the two would react.", "film": {"bulk_lattice_lengths_A": [5.038, 5.038, 5.038], "atoms": 144, "thickness_between_outer_atoms_A": 21.7, "plane_at_the_interface_before_relaxing": "4 Hf and 8 O"}, "electrode": {"bulk_lattice_lengths_A": [2.93, 2.93, 4.638], "atoms": 50, "thickness_between_outer_atoms_A": 10.1, "plane_at_the_interface_before_relaxing": "10 Ti", "strain_in_the_plane": "−0.7% and −2.7%"}, "shortest_distance_across": "2.04 Å, from the electrode's Ti to the film's O"}, "warnings": ["Some of these results are doubtful; see the notes after them."], "definitions": "The permittivity is along the film's normal. For a film of thickness t, 1/C per area is t/(ε ε₀) plus this one interface's inverse capacitance, and a capacitor's other interface adds its own. t counts from where the film would begin if all its atoms had the density of its middle, and each Å by which that plane is moved into the film adds 11.29/ε m²/F. A negative value only means that the film acts thinner than t. The added oxide thickness is the same quantity in Å of SiO₂. The electrode's imperfect screening is included. A small part of that, the Fermi level's rise within its bands, was worked out from its levels outside the program. Here t counts from 0.67 Å above the electrode's highest atom. Our DFT code's own output counts t from the input's dielectric_boundary, midway between the two sides, and lacks that small part, so it prints another value.", "with_relaxed_ions": {"method": "r²SCAN+rVV10, on 5×2 k-points with 0.15 eV of Gaussian smearing. A charged sheet over the film draws in 3×10¹² holes per cm², and the values come from a straight line through the potential's change in the film. The ions relax in its field, at 0 K, with the film free along its normal and in shear but clamped in its plane. Constant forces cancel those that the first relaxation left. Electrons were tried first, with frozen ions, and gave no value.", "program": "Our DFT code (PAW, 500 eV)", "known_error": "The permittivity was a median of 4% from measurements at room temperature, on 39 crystals, but four of the five measured above 30 came out 18 to 110% too high. The inverse capacitance failed its check, and in trials on about 40 stacks a thicker film, a tighter relaxation or an electrode's finer k-mesh moved it by up to 0.8 m²/F, but for one that then fell into another structure.", "warnings": ["Some of these results are doubtful; see the notes after them."], "why_null": "The film is too thin or uneven for one permittivity, which varies by 13% in its middle.", "errors_from_the_lines_bend_and_any_leak_alone": {"permittivity": 4.0, "inverse_capacitance_m2_per_F": 0.5}, "static_permittivity": null, "inverse_interface_capacitance_m2_per_F": -0.3, "added_oxide_thickness_A": -0.1, "notes_on_the_results": {"warnings": ["The gate stack's results may be inaccurate because the permittivity varies by 12.8% near the middle of the film. Use a thicker film of one material.", "So high a permittivity rests on a soft mode, and is very sensitive to the lattice and the temperature."]}}, "with_frozen_ions": {"method": "r²SCAN+rVV10, on 5×2 k-points with 0.15 eV of Gaussian smearing. A charged sheet over the film draws in 3×10¹² holes per cm², and the values come from a straight line through the potential's change in the film. The ions are frozen. Electrons were tried first, with frozen ions, and gave no value.", "program": "Our DFT code (PAW, 500 eV)", "known_error": "The permittivity was 5% too high on average, against 36 measured crystals. This inverse capacitance wasn't compared with measurements. A k-mesh twice as fine moved it by up to 0.3 m²/F on ten electrodes. VASP repeated it within 0.5 on five of the six stacks that had a value in both codes.", "warnings": ["Some of these results are doubtful; see the notes after them."], "errors_from_the_lines_bend_and_any_leak_alone": {"permittivity": 0.05, "inverse_capacitance_m2_per_F": 0.3}, "electronic_permittivity": 4.78, "inverse_interface_capacitance_m2_per_F": -2.1, "added_oxide_thickness_A": -0.7, "notes_on_the_results": {"warnings": ["The gate stack's results may be inaccurate because the permittivity varies by 1.0% near the middle of the film. Use a thicker film of one material."]}}, "bulk_crystal": {"method": "The dielectric response of the film's bulk crystal in r²SCAN+rVV10, along the film's normal, at 0 K and in a fixed cell", "program": "our DFT code", "known_error": "Against measurements, the electronic value was 5% too high on average (41 crystals). The static one was a median of 5% off (43), but up to 60% too high where a mode is soft, and over three times too high in rutile.", "pressure_at_this_lattice_GPa": 1.4, "static_permittivity": 31.9, "electronic_permittivity": 4.93}, "structure": {"about": "As relaxed above. The first 144 atoms are the film's.", "cell_in_the_plane_A": [[0.0, 5.038], [-14.249, 0.0]], "symbols": "Hf O O Hf O O Hf O O Hf O O Hf O O Hf O O Hf O O Hf O O Hf O O Hf O O Hf O O Hf O O Hf O O Hf O O Hf O O Hf O O Hf O O Hf O O Hf O O Hf O O Hf O O Hf O O Hf O O Hf O O Hf O O Hf O O Hf O O Hf O O Hf O O Hf O O Hf O O Hf O O Hf O O Hf O O Hf O O Hf O O Hf O O Hf O O Hf O O Hf O O Hf O O Hf O O Hf O O Hf O O Hf O O Hf O O Hf O O Hf O O Ti Ti Ti Ti Ti Ti Ti Ti Ti Ti Ti Ti Ti Ti Ti Ti Ti Ti Ti Ti Ti Ti Ti Ti Ti Ti Ti Ti Ti Ti Ti Ti Ti Ti Ti Ti Ti Ti Ti Ti Ti Ti Ti Ti Ti Ti Ti Ti Ti Ti", "positions_A": "-8.84 2.39 37.47; -10.69 3.53 37.60; -7.13 1.01 37.43; -7.13 5.17 35.67; -9.12 1.22 35.73; -8.67 3.72 35.92; -8.92 2.66 33.96; -7.13 4.04 33.80; -10.69 1.67 33.65; -10.68 0.12 32.37; -8.67 1.32 32.22; -9.14 3.80 32.14; -8.91 2.44 30.34; -10.67 3.52 30.03; -7.13 1.08 30.14; -10.66 -0.05 28.64; -9.10 1.28 28.51; -8.67 3.75 28.54; -8.91 2.61 26.68; -10.71 3.92 26.91; -10.65 1.46 26.44; -10.67 0.07 24.93; -8.72 1.29 24.82; -9.12 3.76 24.91; -8.91 2.58 23.01; -10.66 3.84 22.96; -10.76 1.33 23.26; -10.72 5.08 21.35; -9.36 1.53 21.13; -8.75 3.97 21.35; -8.90 2.61 19.31; -10.62 4.02 19.62; -11.01 1.63 18.90; -10.69 0.06 17.66; -8.70 1.10 17.93; -9.17 3.65 17.35; -5.42 2.39 37.47; -7.13 3.25 38.21; -3.56 1.16 37.85; -3.56 4.96 36.22; -5.14 1.22 35.73; -5.59 3.72 35.92; -5.34 2.66 33.96; -3.56 4.08 34.26; -7.13 1.63 34.31; -7.13 -0.04 32.01; -5.59 1.32 32.22; -5.12 3.80 32.14; -5.35 2.44 30.34; -7.13 3.52 30.63; -3.57 1.09 30.57; -7.13 0.07 28.36; -5.15 1.28 28.51; -5.59 3.75 28.54; -5.34 2.61 26.68; -7.13 3.95 26.49; -7.13 1.47 26.89; -7.13 0.03 24.77; -5.54 1.29 24.82; -5.13 3.76 24.91; -5.35 2.58 23.01; -7.13 3.66 23.34; -7.13 1.25 22.77; -7.13 5.12 21.08; -4.89 1.53 21.13; -5.51 3.97 21.35; -5.35 2.61 19.31; -7.13 4.01 19.22; -7.13 1.72 19.95; -7.13 4.74 17.25; -5.56 1.10 17.93; -5.09 3.65 17.35; -1.71 2.39 37.47; -3.57 3.53 37.60; -14.25 1.00 37.42; -14.25 5.17 35.67; -1.99 1.22 35.72; -1.54 3.72 35.92; -1.80 2.66 33.97; -14.25 4.03 33.79; -3.57 1.67 33.65; -3.57 0.12 32.37; -1.55 1.32 32.22; -2.03 3.80 32.13; -1.81 2.46 30.36; -3.58 3.52 30.03; 0.00 1.13 30.14; -3.59 -0.05 28.64; -2.02 1.28 28.51; -1.56 3.75 28.58; -1.83 2.57 26.75; -3.55 3.92 26.91; -3.61 1.46 26.44; -3.58 0.07 24.93; -1.62 1.28 24.97; -1.98 3.76 24.91; -1.82 2.59 23.16; -3.59 3.84 22.96; -3.50 1.33 23.26; -3.53 5.08 21.35; -1.80 1.25 21.17; -1.68 3.76 21.39; -1.74 2.81 19.52; -3.64 4.02 19.62; -3.24 1.63 18.90; -3.56 0.06 17.66; -1.48 1.09 16.53; -1.77 3.93 17.75; -12.55 2.39 37.47; -14.25 3.24 38.22; -10.70 1.16 37.85; -10.69 4.96 36.22; -12.26 1.22 35.72; -12.71 3.72 35.92; -12.46 2.66 33.97; -10.69 4.08 34.26; -14.25 1.63 34.29; 0.00 -0.02 32.02; -12.71 1.32 32.22; -12.23 3.80 32.13; -12.45 2.46 30.36; 0.00 3.56 30.62; -10.69 1.09 30.57; 0.00 0.02 28.44; -12.23 1.28 28.51; -12.70 3.75 28.58; -12.43 2.57 26.75; 0.00 3.86 26.54; 0.00 1.40 26.95; 0.00 0.08 24.95; -12.64 1.28 24.97; -12.28 3.76 24.91; -12.44 2.59 23.16; 0.00 4.00 23.25; 0.00 1.51 23.00; -14.25 0.08 21.46; -12.45 1.25 21.17; -12.58 3.76 21.39; -12.51 2.81 19.52; 0.00 4.23 19.60; 0.00 1.76 18.99; 0.00 0.06 17.70; -12.78 1.09 16.53; -12.49 3.93 17.75; -1.43 4.32 6.00; 0.00 0.16 8.19; -1.38 4.30 10.60; 0.00 0.12 13.11; -1.57 4.35 15.29; -4.28 4.32 6.00; -2.85 0.16 8.19; -4.20 4.25 10.55; -2.83 0.10 12.88; -4.50 4.53 15.07; -2.85 1.80 6.00; -1.43 2.68 8.19; -2.90 1.78 10.64; -1.44 2.66 12.99; -2.88 1.75 15.21; -7.13 4.32 6.00; -5.70 0.16 8.19; -7.13 4.28 10.57; -5.60 0.21 12.64; -7.13 0.17 14.62; -5.70 1.80 6.00; -4.28 2.68 8.19; -5.70 1.88 10.63; -4.39 2.66 13.12; -5.70 2.09 16.05; -9.98 4.32 6.00; -8.55 0.16 8.19; -10.05 4.25 10.55; -8.65 0.21 12.64; -9.76 4.53 15.07; -8.55 1.80 6.00; -7.13 2.68 8.19; -8.55 1.88 10.63; -7.13 2.72 13.15; -8.55 2.09 16.05; -12.83 4.32 6.00; -11.40 0.16 8.19; -12.87 4.30 10.60; -11.42 0.10 12.88; -12.68 4.35 15.29; -11.40 1.80 6.00; -9.98 2.68 8.19; -11.36 1.78 10.64; -9.87 2.66 13.12; -11.38 1.75 15.21; 0.00 1.80 6.00; -12.83 2.68 8.19; 0.00 1.73 10.65; -12.82 2.66 12.99; 0.00 1.90 15.28"}, "notes_on_the_results": {"warnings": ["In the film's middle, bonds have changed by 0.13 Å rms and the spacing by +2.1%. So it is no longer quite the named crystal."]}, "run_times": ["structure search with the learned potential PET-MAD and D3 (194 atoms): 567 s on 16 vCPUs (AMD EPYC).", "r²SCAN+rVV10 relaxation of the stack in our DFT code, with no result: 337 s on 16 vCPUs (AMD EPYC).", "r²SCAN+rVV10 relaxation of the stack in our DFT code (194 atoms): 1,135 s on 32 vCPUs (AMD EPYC).", "r²SCAN+rVV10 gating of the stack with frozen ions in our DFT code, 2 runs (194 atoms): 817 to 848 s each on 32 vCPUs (AMD EPYC).", "r²SCAN+rVV10 gating of the stack with relaxed ions in our DFT code (194 atoms): 5,546 s on 60 vCPUs (Intel Xeon).", "r²SCAN+rVV10 dielectric response of the bulk crystal in our DFT code (3 atoms): 16 s on 16 vCPUs (AMD EPYC)."]}